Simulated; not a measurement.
{"guest": "B", "face": "CoSi(100)", "about": "B on the face and between the atoms under it. That bears on whether it gathers at the face of a growing film of CoSi, or is buried in it. The face was cut from the crystal with a = 4.42 Å, with Co and Si outermost. In r²SCAN+rVV10 a thinner clean slab has a lower magnetic state, which isn't used.", "coverage": "1 B atom in the cell, or 1.3 on each nm²", "method": "Plane-wave PAW DFT in VASP 6.6.1, with its usual datasets at 450 eV. rev-vdW-DF2 made the structures, from the proposals of the learned potential PET-MAD. RPBE, BEEF-vdW and r²SCAN+rVV10 are single points on those, with all lengths scaled to each one's own lattice. The face is an ideal one, in a small cell with no other defect, and energies are electronic unless they say otherwise. The slab is Co40Si40, 9.7 Å thick with its lowest 24 atoms held, in a cell of 0.78 nm² by 23.3 Å. Its k-mesh is 3×3 for structures and 4×4 shifted for energies, which are extrapolated from a Gaussian smearing of 0.2 eV, and have a dipole correction. The slab's runs have no spin, and each state was tested for a magnet from one start in rev-vdW-DF2. Against rev-vdW-DF2's, lengths are +0.9% in RPBE, +0.3% in BEEF-vdW, -0.9% in r²SCAN+rVV10. A depth is measured from the surface that a ball of radius 4 Å traces as it rolls over the film's nuclei. An atom is on the face where that is negative, shallow down to 2.15 Å, and deep from there to 4.3 Å.", "search": "PET-MAD relaxed 224 starts of the atom, on the face and under it, and found 18 minima that leave the other atoms on their sites. DFT relaxed the lowest few of each zone, and also started in up to three shallow holes where PET-MAD has no minimum. A zone's state is the lowest that ended there. Any structure in which whole planes of the film had slid was set aside, even if lower, since these values are for the unfaulted film. PET-MAD then tried 59 bands between near minima, and 48 pushes of the atom. A top is the highest saddle that DFT converged on the lowest route that was found between two states, and was followed down on both sides. A route may begin at any site on the face whose depth is less than −0.8 Å, since moves along the face are taken to be easier. A lower state or route may exist, and a hop this near the face needn't have the bulk's barrier. Last, as a test, each buried state with a film atom over 0.6 Å off its clean site was shaken at random, by about 0.08 Å an atom, and relaxed again. One such shake can miss an unstable state.", "known_errors": ["Our check against measurements, mostly quoted ones, had only lone atoms in pure metals, with no halogen and only two on a lattice site. It added the interstitials' zero-point energies. For the deepest H's energy against the enthalpy of solution in the bulk, in 14 cases (H), rev-vdW-DF2 was off by a mean 0.11 eV (24% of their mean size), and by 21% in the changes between them, which met our mark. The first figure is 42% in RPBE, 52% in BEEF-vdW and 23% in r²SCAN+rVV10. For the face's state against the deepest, beside the enthalpy of segregation, in 15 cases (C, S, Si and H), rev-vdW-DF2 was off by a mean 0.29 eV (23% of their mean size), and by 56% in the changes between them, which missed our mark. The first figure is 25% in RPBE, 25% in BEEF-vdW and 30% in r²SCAN+rVV10. Those on a lattice site were off by 0.70 eV (50%) and 0.75 eV (79%), against measurements that we had marked beforehand as weak.", "For the barriers against measured ones, most of which are of diffusion in the bulk and were set beside the inner hop's, in 15 cases (C, H, N and O), rev-vdW-DF2 was off by a mean 0.24 eV (18% of their mean size), and by 34% in the changes between them, which missed our mark. The first figure is 17% in RPBE, 19% in BEEF-vdW and 19% in r²SCAN+rVV10.", "In random samples, the differences between a case's states and tops moved by a mean 0.01 eV (1% of their mean size) and at most 0.10 eV, in 174 cases, with two more k-points each way in rev-vdW-DF2. Lone atoms' formation energies then moved by a mean 0.01 eV (1% of their mean size) and at most 0.14 eV, in 171 cases. The Bader charges' grid wasn't tested.", "Our DFT code, a second code with its own datasets, differed on the energies between states and tops by a mean 0.02 eV (1% of their mean size) and at most 0.14 eV, in 122 cases, and in r²SCAN+rVV10 by a mean 0.02 eV (1% of their mean size) and at most 0.15 eV, in 122 cases. It didn't repeat the formation energies.", "On lattice sites, a larger slab moved those differences in rev-vdW-DF2 by a mean 0.11 eV (13% of their mean size) and at most 0.53 eV, in 18 cases, and the formation energies by a mean 0.09 eV (5% of their mean size) and at most 0.59 eV, in 20 cases.", "Between the atoms, a larger slab moved those differences in rev-vdW-DF2 by a mean 0.08 eV (4% of their mean size) and at most 0.37 eV, in 9 cases, and the formation energies by a mean 0.05 eV (4% of their mean size) and at most 0.20 eV, in 9 cases.", "With three times the starts, on the same potential, 1 of 119 states and 1 of 15 tops were new or over 0.05 eV lower."], "states": {"on the face": {"formation_energy_eV": {"from": "BH3 less 3/2 H2, in the gas", "rev-vdW-DF2": 0.06, "RPBE": 0.3, "BEEF-vdW": 0.26, "r²SCAN+rVV10": 0.15, "range": "0.24 eV, 125% of their mean size", "signs": "agree"}, "in_rev-vdW-DF2": {"depth_Å": -1.1, "height_over_the_clean_face's_outermost_atoms_Å": 0.5, "nearest_neighbours_Å": {"Si": [1.91, 1.93], "Co": [2.01, 2.06]}, "bader_charge_e": -1.09, "largest_move_of_a_film_atom_Å": 0.48, "strain_energy_of_the_film_without_its_guests_on_the_structures_mesh_eV": 0.78, "wavenumbers_cm-1": "412 490 764", "it_and_its_neighbours_Å": "B 0.00 0.00 0.50; Si -1.28 -1.40 0.25; Si 0.49 1.28 -0.85; Co 1.20 -1.02 -0.74; Co -1.69 1.07 0.01"}}, "shallow": {"formation_energy_eV": {"from": "BH3 less 3/2 H2, in the gas", "rev-vdW-DF2": 0.46, "RPBE": 0.62, "BEEF-vdW": 0.58, "r²SCAN+rVV10": 0.68, "range": "0.22 eV, 38% of their mean size", "signs": "agree"}, "energy_over_that_on_the_face_eV": {"rev-vdW-DF2": 0.4, "RPBE": 0.32, "BEEF-vdW": 0.32, "r²SCAN+rVV10": 0.54, "range": "0.22 eV, 56% of their mean size", "signs": "agree"}, "in_rev-vdW-DF2": {"depth_Å": 0.27, "height_over_the_clean_face's_outermost_atoms_Å": -0.43, "nearest_neighbours_Å": {"Co": [1.86, 2.06, 2.15], "Si": [2.09, 2.16, 2.28]}, "bader_charge_e": -0.52, "largest_move_of_a_film_atom_Å": 1.32, "strain_energy_of_the_film_without_its_guests_on_the_structures_mesh_eV": 2.32, "wavenumbers_cm-1": "333 440 682", "it_and_its_neighbours_Å": "B 0.00 0.00 -0.43; Co 1.13 -0.63 0.90; Co -1.07 1.71 -0.88; Si -2.00 -0.51 -0.72; Co 1.09 0.79 -2.10; Si 1.12 1.75 0.18; Si 0.27 -1.37 -2.24"}}, "deep": {"formation_energy_eV": {"from": "BH3 less 3/2 H2, in the gas", "rev-vdW-DF2": 1.14, "RPBE": 1.33, "BEEF-vdW": 1.28, "r²SCAN+rVV10": 1.41, "range": "0.27 eV, 21% of their mean size", "signs": "agree"}, "energy_over_that_on_the_face_eV": {"rev-vdW-DF2": 1.08, "RPBE": 1.04, "BEEF-vdW": 1.02, "r²SCAN+rVV10": 1.27, "range": "0.25 eV, 23% of their mean size", "signs": "agree"}, "in_rev-vdW-DF2": {"depth_Å": 2.93, "height_over_the_clean_face's_outermost_atoms_Å": -3.43, "nearest_neighbours_Å": {"Si": [1.97, 1.98, 1.99], "Co": [1.99, 2.0, 2.01, 2.09]}, "bader_charge_e": -1.19, "largest_move_of_a_film_atom_Å": 0.38, "strain_energy_of_the_film_without_its_guests_on_the_structures_mesh_eV": 1.65, "wavenumbers_cm-1": "596 656 704", "it_and_its_neighbours_Å": "B 0.00 0.00 -3.43; Si 1.55 -0.54 -4.53; Si -1.04 -1.54 -2.74; Co -1.74 0.86 -3.02; Si 0.60 1.09 -1.88; Co -0.81 -0.40 -5.22; Co 0.45 1.75 -4.31; Co 1.25 -1.17 -2.23"}}}, "barriers": {"rates": "By transition-state theory for one atom, at kT/h over the highest in free energy of the top and the two states, with no tunnelling or count of equivalent paths. Only that atom vibrates, harmonically and as in rev-vdW-DF2, with modes under 50 cm⁻¹ raised to that. At a top it has the two modes across its own motion.", "°C": [200, 300, 400], "from the face to the shallow state": {"route": "PET-MAD's route has 1 saddle. DFT tried the tops of 3 routes.", "inward": {"barrier_eV": {"rev-vdW-DF2": 0.65, "RPBE": 0.61, "BEEF-vdW": 0.63, "r²SCAN+rVV10": 0.8, "range": "0.19 eV, 28% of their mean size"}, "rev-vdW-DF2_zero_point_change_to_the_top_eV": -0.02, "rev-vdW-DF2_prefactor_at_300_°C_per_s": "6.9e+12", "log10_rate_constant_per_s": {"rev-vdW-DF2": [6.1, 7.3, 8.1], "RPBE": [6.5, 7.6, 8.4], "BEEF-vdW": [6.3, 7.4, 8.3], "r²SCAN+rVV10": [4.5, 6.0, 7.0], "range": [2.0, 1.6, 1.4]}}, "outward": {"barrier_eV": {"rev-vdW-DF2": 0.25, "RPBE": 0.28, "BEEF-vdW": 0.31, "r²SCAN+rVV10": 0.26, "range": "0.06 eV, 22% of their mean size"}, "rev-vdW-DF2_zero_point_change_to_the_top_eV": 0.0, "rev-vdW-DF2_prefactor_at_300_°C_per_s": "5.5e+12", "log10_rate_constant_per_s": {"rev-vdW-DF2": [10.1, 10.6, 10.9], "RPBE": [9.7, 10.3, 10.7], "BEEF-vdW": [9.4, 10.0, 10.4], "r²SCAN+rVV10": [10.0, 10.5, 10.8], "range": [0.7, 0.6, 0.5]}}, "top_in_rev-vdW-DF2": {"depth_Å": -0.45, "height_over_the_clean_face's_outermost_atoms_Å": -0.15, "nearest_neighbours_Å": {"Co": [1.82, 1.89], "Si": [2.03, 2.04]}, "bader_charge_e": -0.75, "largest_move_of_a_film_atom_Å": 0.96, "strain_energy_of_the_film_without_its_guests_on_the_structures_mesh_eV": 1.91, "wavenumbers_cm-1": "594 798", "it_and_its_neighbours_Å": "B 0.00 0.00 -0.15; Co 1.28 -1.19 0.35; Co -0.89 1.46 -0.94; Si -1.74 -0.88 -0.72; Si 1.43 1.42 0.14"}, "minima_on_its_two_sides_in_rev-vdW-DF2": {"outer": {"is": "on the face", "depth_Å": -1.3, "eV_against_the_top_on_the_structures_mesh": -0.56}, "inner": {"is": "shallow", "depth_Å": 0.27, "eV_against_the_top_on_the_structures_mesh": -0.26}}}, "from the shallow state to the deep state": {"route": "PET-MAD's route has 6 saddles, of which DFT tried the highest 4. DFT tried the tops of 2 routes.", "inward": {"no_single_barrier_or_rate": "In rev-vdW-DF2 on the structures' mesh, the route passes a minimum 0.86 eV under this state, at a depth of 1.3 Å, from which it has to climb 1.63 eV. That minimum would hold the atom, and the top's height wouldn't give the time that this way takes.", "top_over_this_state_eV": {"rev-vdW-DF2": 0.77, "RPBE": 0.84, "BEEF-vdW": 0.85, "r²SCAN+rVV10": 0.84, "range": "0.08 eV, 10% of their mean size"}}, "outward": {"no_single_barrier_or_rate": "In rev-vdW-DF2 on the structures' mesh, the route passes a minimum 1.55 eV under this state, at a depth of 1.3 Å, from which it has to climb 1.12 eV. That minimum would hold the atom, and the top's height wouldn't give the time that this way takes.", "top_over_this_state_eV": {"rev-vdW-DF2": 0.09, "RPBE": 0.13, "BEEF-vdW": 0.15, "r²SCAN+rVV10": 0.11, "range": "0.06 eV, 50% of their mean size"}}, "top_in_rev-vdW-DF2": {"depth_Å": 2.79, "height_over_the_clean_face's_outermost_atoms_Å": -3.22, "nearest_neighbours_Å": {"Co": [1.97, 1.99, 2.14, 2.15], "Si": [1.98, 2.02, 2.07]}, "bader_charge_e": -0.99, "largest_move_of_a_film_atom_Å": 0.68, "strain_energy_of_the_film_without_its_guests_on_the_structures_mesh_eV": 2.08, "wavenumbers_cm-1": "577 669", "it_and_its_neighbours_Å": "B 0.00 0.00 -3.22; Co -1.82 0.75 -3.07; Si -1.03 -1.67 -2.91; Co 0.47 1.62 -4.27; Si 1.02 0.88 -1.71; Si 1.49 -0.68 -4.49; Co 1.32 -1.37 -2.24; Co -0.78 -0.54 -5.14"}, "minima_on_its_two_sides_in_rev-vdW-DF2": {"outer": {"is": "with one of the film's atoms moved by over 1.5 Å", "depth_Å": 2.38, "eV_against_the_top_on_the_structures_mesh": -0.34}, "inner": {"is": "deep", "depth_Å": 2.94, "eV_against_the_top_on_the_structures_mesh": -0.08}}}}, "doubts": ["Some of these results are doubtful; see the notes after them."], "notes_on_the_results": {"doubts": ["The clean slab may be a magnet, as its test with spin gave no usable energy.", "The state on the face may be a magnet, as its test with spin gave no usable energy.", "The shallow state has one of the film's atoms 1.3 Å off its site, so its energy includes that rearrangement.", "The shallow state isn't the lowest that was found. A structure with one of the film's atoms moved by over 1.5 Å lies 0.91 eV lower, in rev-vdW-DF2 on the structures' mesh, and such structures weren't sought for themselves.", "The deep state isn't the lowest that was found. A structure with one of the film's atoms moved by over 1.5 Å lies 0.26 eV lower, in rev-vdW-DF2 on the structures' mesh, and such structures weren't sought for themselves."]}, "run_times": ["rev-vdW-DF2 single points on a crystal at several volumes in VASP (8 atoms): 525 s on 16 vCPUs (AMD EPYC).", "RPBE single points on a crystal at several volumes in VASP (8 atoms): 93 s on 16 vCPUs (AMD EPYC).", "BEEF-vdW single points on a crystal at several volumes in VASP (8 atoms): 598 s on 16 vCPUs (AMD EPYC).", "r²SCAN+rVV10 single points on a crystal at several volumes in VASP (8 atoms): 354 s on 16 vCPUs (AMD EPYC).", "a search with the learned potential PET-MAD, 6 runs (80 to 81 atoms): 25 to 5,691 s each on 16 vCPUs (AMD EPYC, Intel Xeon).", "rev-vdW-DF2 relaxation of a slab in VASP, with the learned potential PET-MAD choosing the steps, 17 runs (80 to 81 atoms): 502 to 3,054 s each on 16 vCPUs (AMD EPYC, Intel Xeon).", "rev-vdW-DF2 single point on a slab in VASP, with Bader's charges by critic2, 7 runs (80 to 81 atoms): 461 to 1,224 s each on 16 vCPUs (AMD EPYC).", "RPBE, BEEF-vdW and r²SCAN+rVV10 single points on a slab in VASP, 6 runs (80 to 81 atoms): 2,099 to 3,962 s each on 16 vCPUs (AMD EPYC, Intel Xeon).", "rev-vdW-DF2 test for spin in VASP (80 atoms): 7,568 s on 16 vCPUs (AMD EPYC).", "rev-vdW-DF2 test for spin, force constants of a guest, and single point without it in VASP, 5 runs (81 atoms): 2,890 to 5,402 s each on 16 vCPUs (AMD EPYC).", "rev-vdW-DF2 search for a saddle in VASP, with the learned potential PET-MAD choosing the steps, 8 runs (81 atoms): 1,210 to 2,901 s each on 16 vCPUs (AMD EPYC, Intel Xeon).", "rev-vdW-DF2 relaxations from a saddle's two sides in VASP, with the learned potential PET-MAD choosing the steps, 2 runs (81 atoms): 3,340 to 4,132 s each on 16 vCPUs (AMD EPYC).", "rev-vdW-DF2 band between two minima in VASP, with the learned potential PET-MAD choosing the steps (81 atoms): 10,395 s on 32 vCPUs (AMD EPYC).", "rev-vdW-DF2 relaxation of a molecule, and its single points in four functionals, in VASP, 2 runs (2 to 4 atoms): 132 to 462 s each on 16 vCPUs (AMD EPYC)."]}